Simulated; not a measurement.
{"formula": "La2Au6Al", "space_group": "P-3m1", "property": "relaxed structure and formation energy", "method": {"name": "r²SCAN", "program": "dft", "known_error": "On alloys and other crystals with few anions or none in our tests, it missed measured formation enthalpies by 0.05 eV per atom and volumes by 1.5% on average. Its competing phases and elements may have used any of our builds. Put on one zero, their energies agreed within 0.13 meV per atom in nine of ten, but about one magnetic run in fifty ended in another state."}, "notes": ["A learned potential took the relaxation's first steps, and DFT finished it. No distortion of lower symmetry was looked for, except any that an order of spins or orbitals brings, so the crystal may be unstable against one.", "The values with spin–orbit coupling rest on a further run, with no atom moved. All the others leave it out.", "The hull is built from a list of measured and predicted phases of these elements, in the same method. Most of those were relaxed by a learned potential and then loosely by DFT, which in a few left the potential's cell as it was.", "In our tests the cohesive energies of 22 transition metals missed by 0.4 eV per atom on average, and a compound carries its elements' errors in proportion.", "The states at the Fermi level are averaged over about 0.1 eV.", "The formation energy is relative to double hcp La, fcc Au and fcc Al.", "Our list of phases has no other structure of this formula, so none was compared."], "values": {"formation_energy_eV_per_atom": -0.74, "energy_above_hull_meV_per_atom": 41, "cohesive_energy_eV_per_atom": 4.29, "band_gap_eV": 0.0, "states_at_fermi_level_per_eV_per_atom": 0.38, "unenhanced_sommerfeld_coefficient_mJ_per_K2_per_mol_of_atoms": 0.9, "density_g_per_cm3": 12.68, "volume_Å3_per_atom": 21.64, "magnetic_order": "none", "formation_energy_with_spin_orbit_eV_per_atom": -0.742, "band_gap_with_spin_orbit_eV": 0.0, "states_at_fermi_level_with_spin_orbit_per_eV_per_atom": 0.39, "dimensions_of_bonding": 3, "is_polar": false, "nearest_neighbours_Å": {"Au–Al": 2.61, "La–Au": 3.18}, "neighbours": {"La": "12 Au (3 at 3.18, 6 at 3.26 and 3 at 3.40 Å)", "Au": "1 Al at 2.61 Å, 4 Au (2 at 2.90 and 2 at 2.95 Å) and 4 La (1 at 3.18, 2 at 3.26 and 1 at 3.40 Å) [2 more Au at 3.37 Å]", "Al": "6 Au at 2.61 Å [octahedron, angles 80 to 100°]"}, "shortest_distances_of_other_pairs_Å": {"La–Al": 3.77}, "lowest_mixture_of_other_formulas": [{"formula": "LaAu3", "space_group": "P2_1/m", "share_of_atoms": 0.593, "formation_energy_eV_per_atom": -0.774, "structure_is_from": "our own calculations"}, {"formula": "La2Au6Al3", "space_group": "R-3c", "share_of_atoms": 0.407, "formation_energy_eV_per_atom": -0.79, "structure_is_by_analogy": true}], "energy_above_that_mixture_meV_per_atom": 41}, "structure": {"cell": {"a": 6.316, "c": 5.636}, "sites": [["La", "2d", "1/3", "2/3", 0.1688], ["Au", "6i", 0.1778, 0.8222, 0.6913], ["Al", "1a", 0, 0, 0]], "relaxed_in": "r²SCAN", "before_relaxation": {"source": "a calculated one from the Alexandria database", "space_group": "P-3m1", "cell": {"a": 6.426, "c": 5.563}, "sites": [["La", "2d", "1/3", "2/3", 0.1759], ["Au", "6i", 0.1788, 0.8212, 0.6957], ["Al", "1a", 0, 0, 0]]}}, "notes_on_the_results": {"notes": ["The relaxed crystal is itself among the listed phases, one from Alexandria.", "No lower state came from starting with parallel or opposed spins."]}, "run_times": {"relaxation_and_ground_state": ["The learned potential PET-MAD, first guess at the structure, which DFT may not use (9 atoms): 14 s on 4 vCPUs (Intel Xeon).", "r²SCAN single point, 8 runs (9 atoms): from 12 s (180 k-points, light settings) to 29 s (576 k-points) on 4 vCPUs (Intel Xeon), summing to 2.6 min.", "r²SCAN single point, 4 runs (18 atoms, spin-polarised, light settings): from 10 s to 43 s (both of those: 144 k-points) on 16 vCPUs (Intel Xeon), summing to 81 s.", "r²SCAN relaxation (9 atoms, 243 k-points, 6 steps): 14 s on 16 vCPUs (Intel Xeon).", "r²SCAN single point with band energies (9 atoms, 336 k-points, bands at 142 k-points): 11 s on 16 vCPUs (Intel Xeon).", "r²SCAN single point with density of states (9 atoms, 5×5×5 k-mesh, 10×10×10 k-mesh for the density of states): 23 s on 4 vCPUs (Intel Xeon).", "r²SCAN+SOC single point with density of states (9 atoms, 5×5×5 k-mesh, 10×10×10 k-mesh for the density of states): 28 s on 16 vCPUs (Intel Xeon).", "Together these used 49 vCPU-minutes."]}}